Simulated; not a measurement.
{"formula": "GaPSeS3", "space_group": "P1", "property": "refractive index and optical absorption", "method": {"name": "r²SCAN by independent particles, moved to HSE06's gap, without excitons, local fields, phonons or spin–orbit coupling", "program": "dft", "known_error": "In our tests on 54 crystals with direct gaps over 1.2 eV, it missed the refractive index measured below the gap by 3% on average, while Abbe numbers were about a quarter too high, and absorption near the edge was often only half the measured."}, "notes": ["The onsets share the error of HSE06's gap. In our tests on 150 semiconductors to which it gave 1 to 4 eV, HSE06 missed the measured gap by 0.3 eV on average, and was up to about 1 eV too narrow in ionic ones.", "Coordinates of k are in the reciprocal axes of the conventional cell.", "The remaining notes are on the crystal's structure and ground state.", "The gap in r²SCAN is typically 20 to 30% too narrow, by our tests."], "values": {"refractive_index_at_long_wavelengths": 2.37, "electronic_permittivity": 5.62, "refractive_index_at_589_nm": 2.49, "refractive_index_at_589_nm_by_polarisation": {"at 20° from c": 2.43, "at 37° from b": 2.5, "at 37° from a": 2.53}, "birefringence_at_long_wavelengths": 0.092, "birefringence_at_589_nm": 0.099, "abbe_number": 16, "onset_of_direct_absorption_at_1_per_μm_eV": 3.73, "onset_above_band_gap_eV": 0.59, "onset_of_direct_absorption_at_10_per_μm_eV": 4.07, "direct_absorption_at_589_nm_per_μm": 0, "efficiency_of_an_ideal_solar_cell_0.5_μm_thick_by_direct_absorption_percent": 0.6}, "structure": {"cell": {"a": 5.611, "b": 5.718, "c": 5.937, "alpha": 117.49, "beta": 118.06, "gamma": 90.1}, "sites": [["Ga", "1a", 0, 0, 0], ["P", "1a", 0.2567, 0.7616, 0.5057], ["Se", "1a", 0.8854, 0.4092, 0.2509], ["S", "1a", 0.1543, 0.0935, 0.7446], ["S", "1a", 0.3552, 0.8577, 0.2605], ["S", "1a", 0.5937, 0.6569, 0.7444]], "relaxed_in": "r²SCAN", "starting_structure": "a calculated one from the Open Quantum Materials Database"}, "ground_state": {"method": "r²SCAN", "program": "dft", "energy_above_hull_meV_per_atom": 3, "magnetic_order": "none"}, "notes_on_the_results": {"notes": ["Every transition is moved up by 0.71 eV, which makes the least direct gap 3.49 eV, as in HSE06. The band gap in HSE06 is 3.14 eV, and without phonons nothing is absorbed between the two.", "The transition across r²SCAN's least direct gap, at the zone-boundary point k = (0, 0, 0.5), is forbidden or nearly so: its Kane energy 2|p|²/m is under 0.01 eV. The first transition at that point whose mean Kane energy is 1 eV or more lies 1.26 eV higher.", "Some polarisation reaches 1 per μm at 3.64 eV, and at 3.81 eV all of them do, a spread of 0.17 eV. The first polarisation lies nearly perpendicular to the ab plane and the last at 33° from a, 77° apart.", "Up to 10 eV, the mean ε₂, smoothed, has peaks of 9.9 at 5.9 eV, 6.4 at 7.2 eV and 6.6 at 9.1 eV.", "Sunlight (AM1.5G) offers 1.2 mA/cm² above the band gap of 3.14 eV, of which a film 500 nm thick on a mirror, with no reflection at its front, absorbs 0.2 by direct transitions. With only the radiative loss of a perfect absorber with that gap, a film's efficiency would be 0.6%. With so indirect a gap a real film also absorbs with a phonon's help, as silicon does, and could be far more efficient."]}, "run_times": {"this_property": ["HSE06 single point with band energies (6 atoms, 4×4×4 k-mesh, bands at 2 k-points): 17 s on 16 vCPUs (AMD EPYC).", "r²SCAN single point with independent-particle optics, 2 runs (6 atoms, 5×5×5 k-mesh): 17 s (1 k-point for the optics, 13 empty bands) and 3.2 min (27 empty bands) on 4 vCPUs (AMD EPYC).", "Together these used 19 vCPU-minutes."]}}